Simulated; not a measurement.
{"formula": "Rb2NaNbSe4", "space_group": "Fddd", "property": "refractive index and optical absorption", "method": {"name": "r²SCAN+rVV10 by independent particles, moved to HSE06's gap, without excitons, local fields, phonons or spin–orbit coupling", "program": "dft", "known_error": "In our tests on 54 crystals with direct gaps over 1.2 eV, it missed the refractive index measured below the gap by 3% on average, while Abbe numbers were about a quarter too high, and absorption near the edge was often only half the measured."}, "notes": ["The onsets share the error of HSE06's gap. In our tests on 150 semiconductors to which it gave 1 to 4 eV, HSE06 missed the measured gap by 0.3 eV on average, and was up to about 1 eV too narrow in ionic ones.", "The remaining notes are on the crystal's structure and ground state.", "The gap in r²SCAN+rVV10 is typically 20 to 30% too narrow, by our tests."], "values": {"refractive_index_at_long_wavelengths": 2.13, "electronic_permittivity": 4.54, "refractive_index_at_589_nm": 2.3, "refractive_index_at_589_nm_by_polarisation": {"along a": 2.31, "along b": 2.32, "along c": 2.28}, "birefringence_at_long_wavelengths": 0.032, "birefringence_at_589_nm": 0.043, "abbe_number": 7.3, "onset_of_direct_absorption_at_1_per_μm_eV": 2.95, "onset_above_band_gap_eV": 0.19, "onset_of_direct_absorption_at_10_per_μm_eV": 3.12, "direct_absorption_at_589_nm_per_μm": 0, "efficiency_of_an_ideal_solar_cell_0.5_μm_thick_by_direct_absorption_percent": 5.6}, "structure": {"origin_choice": 2, "cell": {"a": 6.771, "b": 13.801, "c": 23.461}, "sites": [["Rb", "16g", 0.125, 0.125, 0.4426], ["Na", "8a", 0.125, 0.125, 0.125], ["Nb", "8b", 0.125, 0.125, 0.625], ["Se", "32h", 0.076, 0.2719, 0.9342]], "relaxed_in": "r²SCAN+rVV10", "starting_structure": "a calculated one, made by putting other elements into a structure from the Materials Project or the Crystallography Open Database and relaxing it with the learned potential PET-OMat"}, "ground_state": {"method": "r²SCAN+rVV10", "program": "dft", "energy_above_hull_meV_per_atom": 39, "magnetic_order": "none"}, "notes_on_the_results": {"notes": ["Every transition is moved up by 0.57 eV, which makes the least direct gap 2.76 eV, as in HSE06. That is also its band gap.", "The transition across r²SCAN+rVV10's least direct gap, at Γ, is weak: its Kane energy 2|p|²/m is 0.02 eV, as a mean over polarisations (0.05 along a, 0.00 along b and 0.00 along c). That is summed over the 2 transitions within about 0.03 eV of the lowest. The first transition at that point whose mean Kane energy is 1 eV or more lies 1.33 eV higher.", "Some polarisation reaches 1 per μm at 2.89 eV, and at 3.04 eV all of them do, a spread of 0.15 eV. By axis, it is first reached at 2.95 eV along a, 3.04 eV along b and 2.89 eV along c.", "Up to 10 eV, the mean ε₂, smoothed by 0.1 eV, has 6 peaks, of which the lowest in energy and the most prominent are 5.2 at 3.6 eV, 6.3 at 4.4 eV, 5.3 at 4.9 eV and 4.6 at 5.6 eV.", "Sunlight (AM1.5G) offers 3.4 mA/cm² above the band gap of 2.76 eV, of which a film 500 nm thick on a mirror, with no reflection at its front, absorbs 2.5. With only the radiative loss of a perfect absorber with that gap, a film's efficiency would be 5.6%."]}, "run_times": {"this_property": ["HSE06 single point (16 atoms, 24 k-points): 34 s on 32 vCPUs (Intel Xeon).", "r²SCAN+rVV10 single point with independent-particle optics (16 atoms, 32 k-points, 16-point k-mesh for the optics, 208 bands, k·p interpolation between the k-points): 2.8 min on 4 vCPUs (Intel Xeon).", "r²SCAN+rVV10 single point with independent-particle optics (16 atoms, 32 k-points, 1 k-point for the optics, 43 empty bands): 80 s on 4 vCPUs (Intel Xeon).", "Together these used 35 vCPU-minutes."]}}